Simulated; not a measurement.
{"formula": "K2PbSnBr6", "space_group": "R3", "property": "spin–orbit splittings at the band edges", "method": {"name": "r²SCAN with spin–orbit coupling", "program": "dft", "known_error": "In our tests on 11 semiconductors with no atom heavier than tellurium, r²SCAN's split-off energies were typically 5% under the measured ones (in Carrier and Wei, arXiv:cond-mat/0403409), while its gaps are usually too narrow, and its spin splittings have had only one test against measurement (Sakano et al., arXiv:1205.3005)."}, "notes": ["The bands, and so the gap, were made self-consistent with spin–orbit coupling, with no atom moved.", "Coordinates of k are in the reciprocal axes of the conventional cell.", "The remaining notes are on the crystal's structure and ground state.", "Without spin–orbit coupling, the gap in r²SCAN+rVV10 of a halide of Tl or Pb is typically about 10% too narrow.", "With spin–orbit coupling a gap in r²SCAN+rVV10 is usually too narrow, so it needn't be nearer the real one than the gap without."], "caution": "Some of these results are doubtful; see the notes after them.", "structure": {"cell": {"a": 8.012, "c": 19.781}, "sites": [["K", "3a", 0, 0, 0], ["K", "3a", 0, 0, 0.4992], ["Pb", "3a", 0, 0, 0.2146], ["Sn", "3a", 0, 0, 0.7137], ["Br", "9b", 0.065, 0.3518, 0.7884], ["Br", "9b", 0.069, 0.7107, 0.29]], "relaxed_in": "r²SCAN+rVV10", "starting_structure": "a calculated one from the Alexandria database"}, "values": {"r²SCAN_gap_without_the_coupling_eV": 2.32, "r²SCAN_gap_with_the_coupling_eV": 1.55, "valence_top_at": "near k = (0.02, 0, 0.02)", "conduction_bottom_at": "near k = (0.04, 0.04, 0)", "valence_spin_splitting_meV": 18, "valence_spin_splitting_coefficient_α_eV_Å": 0.48, "conduction_split_off_energy_eV": 1.04, "conduction_spin_splitting_meV": 160, "conduction_spin_splitting_coefficient_α_eV_Å": 1.3}, "ground_state": {"method": "r²SCAN+rVV10", "program": "dft", "energy_above_hull_meV_per_atom": 41, "magnetic_order": "none"}, "notes_on_the_results": {"notes": ["r²SCAN's gap with the coupling, 1.55 eV, is well under HSE06's, 2.63, which can make the spin splittings many times too large.", "Without the coupling, the conduction edge at Γ has three levels within 229 meV. With it, the second pair of levels there lies 1.02 eV higher than the first, and the third 1.10 eV higher. That fits one threefold level which the crystal field has split, with a split-off energy of 1.04 eV, though the levels' orbitals weren't examined.", "Without the coupling, the valence edge isn't a threefold level that lies clear of the other bands, so it gets no split-off energy.", "Spins at the valence edge: the band's two branches lie 18 meV apart. The edge lies 0.020 Å⁻¹ from Γ, where time reversal makes them meet, and 4.5 meV higher than the band there. Near Γ they part by 2αk, with a linear coefficient α of 0.48 eV Å across [0 0 1] and next to nothing along it. The spins circle round the point at right angles to k, in Rashba's pattern. Their component along any one axis makes up at most 50% of their squared length, with each direction of k weighted by its splitting squared. Rashba's pattern makes up 94% of the spins' squared length, with the same weights.", "Spins at the conduction edge: the band's two branches lie 161 meV apart. The edge lies 0.065 Å⁻¹ from Γ, where time reversal makes them meet, and 40 meV lower than the band there. Near Γ they part by 2αk, with a linear coefficient α of 1.33 eV Å across [0 0 1] and next to nothing along it. The spins mix Rashba's pattern with a radial one. Their component along any one axis makes up at most 50% of their squared length, with each direction of k weighted by its splitting squared. Rashba's pattern makes up 82% of the spins' squared length, with the same weights."]}, "run_times": {"this_property": ["r²SCAN single point, 2 runs (10 atoms): 9 s (3×3×3 k-mesh) and 23 s (5×5×5 k-mesh) on 4 vCPUs (Intel Xeon).", "r²SCAN single point with band energies, 4 runs (10 atoms, 3×3×3 k-mesh): from 11 s (bands at 3 k-points) to 29 s (bands at 43 k-points) on 4 vCPUs (Intel Xeon), summing to 68 s.", "r²SCAN+SOC single point with band energies (10 atoms, 3×3×3 k-mesh, with a search for the band edges over many further k-points): 24 s on 16 vCPUs (Intel Xeon).", "Together these used 13 vCPU-minutes."]}}